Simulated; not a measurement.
{"formula": "C18H16", "space_group": "P2_1/c", "property": "effective masses", "method": {"name": "r²SCAN+rVV10 without spin–orbit coupling or phonons, as the bare bands' conductivity masses, averaged over each edge's carriers at 300 K", "program": "The DFT code and BoltzTraP2 26.3.1"}, "notes": ["A carrier's mass is the harmonic mean over directions.", "The distance to the next band is the least at one k-point, among the states within 0.1 eV of the edge.", "Coordinates of k are in the reciprocal axes of the conventional cell."], "caution": "The crystal's structure or ground state is in some doubt; see the notes after the results.", "structure": {"cell": {"a": 14.135, "b": 7.121, "c": 6.183, "beta": 95.5}, "sites": [["C", "4e", 0.0138, 0.0214, 0.1056], ["C", "4e", 0.104, 0.5276, 0.7138], ["C", "4e", 0.132, 0.0231, 0.4216], ["C", "4e", 0.2258, -0.0003, 0.5347], ["C", "4e", 0.2451, 0.0794, 0.7423], ["C", "4e", 0.3009, 0.5892, 0.9411], ["C", "4e", 0.3362, 0.0791, 0.8485], ["C", "4e", 0.3915, 0.5908, 0.0482], ["C", "4e", 0.4101, 0.504, 0.2499], ["H", "4e", 0.0345, 0.6018, 0.3029], ["H", "4e", 0.0815, 0.1008, 0.5097], ["H", "4e", 0.1523, 0.604, 0.6187], ["H", "4e", 0.1876, 0.1469, 0.817], ["H", "4e", 0.2888, 0.6554, 0.783], ["H", "4e", 0.3491, 0.1451, 1.0068], ["H", "4e", 0.4486, 0.6589, 0.9733], ["H", "4e", 0.4821, 0.5027, 0.3283]], "relaxed_in": "r²SCAN+rVV10", "starting_structure": "a measured one from the Crystallography Open Database"}, "values": {"electron_mass_mₑ": 5.6, "electron_masses_by_direction_mₑ": {"at 2° from the normal to the ab plane": 3.1, "along b": 5.8, "at 2° from a": 22}, "electron_density_of_states_mass_mₑ": 6.9, "effective_density_of_conduction_states_at_300_K_per_cm3": 4.5e+20, "conduction_bottom_at": "near k = (0.4, 0, −0.3)", "distance_to_the_next_conduction_band_eV": 0.0, "hole_mass_mₑ": 7.4, "hole_masses_by_direction_mₑ": {"along b": 5.0, "at 29° from the normal to the ab plane": 6.3, "at 6° from [10−1]": 20}, "hole_density_of_states_mass_mₑ": 7.0, "effective_density_of_valence_states_at_300_K_per_cm3": 4.6e+20, "valence_top_at": "zone-boundary point k = (0.5, 0, 0)", "distance_to_the_next_valence_band_eV": 0.01}, "ground_state": {"method": "r²SCAN+rVV10", "program": "dft", "energy_above_hull_meV_per_atom": 165, "magnetic_order": "none"}, "notes_on_the_results": {"notes": ["The remaining notes are on the crystal's structure and ground state.", "In our tests on crystals of molecules, so narrow a gap in r²SCAN+rVV10 was typically 25 to 40% narrower than HSE06's, which may itself be too narrow."], "on_the_method": {"known_error": "We have no test on crystals of molecules or on bands as narrow as its electrons' and holes', whose masses depend strongly on the functional, and whose real carriers often hop as small polarons."}}, "run_times": {"this_property": ["r²SCAN+rVV10 single point with band energies, 7 runs (68 atoms, 18 k-points): from 7 s (bands at 2 k-points) to 63 s (bands at 222 k-points) on 16 vCPUs (Intel Xeon), summing to 4.8 min.", "BoltzTraP2, band interpolation and Boltzmann transport (68 atoms, 4 bands, 596 irreducible k-points): 11 s on 4 vCPUs (Intel Xeon).", "Together these used 78 vCPU-minutes."]}}